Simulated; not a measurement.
{"subject": "GaAlAs₂ with Si on 6.25% of the Al sites (6.8×10²⁰ cm⁻³)", "series": ["Dopants on 6.25% of the Al sites of GaAlAs₂ (6.8×10²⁰ cm⁻³)", "Si on Al in GaAlAs₂"], "host": {"name": "GaAlAs₂", "space_group": "P-4m2", "conventional_vectors_ang": {"a": [0.0, -4.014, 0.0], "b": [4.014, 0.0, 0.0], "c": [0.0, 0.0, 5.669]}, "about": "Its lattice was relaxed beforehand in our DFT code, with r²SCAN. It's an ordered model of an alloy whose real crystals are usually disordered.", "conduction_edge_at": "R", "valence_edge_at": "Γ"}, "cell": {"about": "One neutral dopant in a periodic cell with the undoped lattice, so the dopants form an ordered array, all of them substitutional, with no pairs, clusters or compensating defects. It doesn't show whether so much can be dissolved, or how much of it would be active in a real sample. In particular, one neutral dopant can't form a negative DX centre by taking another's electron.", "formula": "Ga16Al15As32Si", "nearest_dopants_apart_ang": 11.4, "vectors_ang": [[8.028, 8.028, 0.0], [-8.028, 8.028, 0.0], [0.0, 8.028, 11.338]]}, "structure": {"method": "r²SCAN in VASP 6.6.1 (our patched build), on a k-mesh of 3×3×3, through Γ, with our own optimiser. PBEsol first relaxed 6 starts with no symmetry in a cell of 64 atoms: the dopant on its site, with its neighbours moved out or in, with a bond broken in either of two ways, and shaken. r²SCAN then relaxed the lowest few there, each with the symmetry that it nearly had, and the best once more with no symmetry and a bond stretched. A form with less symmetry is taken only if it's lower by about 0.03 eV. In r²SCAN, a dopant whose valence differs from the replaced atom's began with a moment, and unless one is given lost it, or was lower without it. A hybrid's own relaxation, which wasn't run, might trap a carrier that this leaves free.", "site": "Al site, beside 4 As", "point_group": "-42m", "keeps_the_site's_symmetry": true, "dopant's_move_ang": 0.0, "bonds_ang": ["As 2.396", "As 2.396", "As 2.396", "As 2.396"], "the_replaced_atom's_bonds_ang": ["As 2.454", "As 2.454", "As 2.454", "As 2.454"], "atoms_near_the_dopant_ang": ["Si 0.000 0.000 0.000", "As -1.959 0.000 -1.381", "As 0.000 -1.959 1.381", "As 0.000 1.959 1.381", "As 1.959 0.000 -1.381", "Al 0.000 4.011 -0.026", "Al 4.011 0.000 0.026", "Al -4.011 0.000 0.026", "Al 0.000 -4.011 -0.026", "Ga -1.985 -2.028 -2.836", "Ga -2.028 1.985 2.836", "Ga 2.028 -1.985 2.836", "Ga -1.985 2.028 -2.836", "Ga 1.985 -2.028 -2.836", "Ga 2.028 1.985 2.836", "Ga 1.985 2.028 -2.836", "Ga -2.028 -1.985 2.836"]}, "lattice_strain": {"method": "r²SCAN in VASP 6.6.1 (our patched build): the doped cell's stress, less the undoped cell's and corrected for the plane waves' cutoff and the forces left on its atoms, over the host's stiffness. This is the strain that would free the cell, to first order, averaged over the dopant's orientations. It includes the free carriers' own effect. The bands below are at the undoped lattice, and the gap's further change is the undoped host's under this strain, in r²SCAN.", "known_error": "Against measured lattices, for 17 dopants in Si, Ge, diamond, GaAs, GaSb and two oxides, the median error in the strain over the dopants' density was 0.25 Å³, or 9%, with every sign right, which passed our check. In those oxides, Nb's in SrTiO₃ was 1% too large, and Sn's in In₂O₃ 37% too small. It has no layered host. ", "mean_linear_strain_percent": 0.002, "by_axis_percent": {"across c": -0.031, "along c": 0.066}, "linear_strain_over_the_dopants'_density_ang3": 0.02, "gap's_further_change_eV": -0.002}, "bands": {"method": "Each method is a self-consistent run in VASP 6.6.1 (our patched build) on the structure above, with a Gaussian smearing of 0.08 eV and no spin–orbit coupling. Our own script unfolds its orbitals by projecting them on the host's Bloch states. A doped cell's band edge is where most of the weight of the host's edge state has gone, so the dopant's own states may lie in the gap beyond it. Where the dopant splits degenerate states, an edge or valley is the mean of those that fold onto one k-point of the cell. Changes are from the same cell with no dopant, and an edge's own shift is against the mean potential at the cores of the host's atoms beyond the dopant's neighbours. A share on an atom is that of the weight within all the atoms' spheres. Carriers count as free where over half of their orbital (or 35%, if that gives a whole number of them) lies on the host's few states nearest the edge, or nearly all on its nearest dozen, and the edge itself holds some. Two filled orbitals that share one such state evenly count as one. The plane waves reach 430 eV, with the PAW files Al_GW, As_GW, Ga_d_GW and Si_GW. The undoped host's Fermi surface for that many carriers comes from fine k-meshes of its primitive cell, in the same method, at 0 K, and gives the rigid bands' values. The unfolded band's shift and slope at 4 pairs of k-points then give the values with the dopant, and those with the same carriers in a uniform background in its place. Those points lie away from the array's Bragg planes, on HSE06's surface for the nearest of 0.5, 1, 2 or 3 carriers in the cell. An ordered array also slows an orbital just by mixing in the host's states that it folds nearby, as a random alloy wouldn't. So the slope is divided by that which the same mixture of up to 14 of the nearest would have in the rigid bands. The Fermi level and the edges keep the array's repulsion between those states, except among nearly level ones, whose mean is taken. The optical mass is ne²/ε₀ωp², with ωp unscreened, so a measured plasma edge lies lower by about √ε∞. It has no enhancement by phonons. None of these functionals has the carriers' dynamical screening, which narrows a real doped crystal's gap, and only the hybrid has part of their exchange. The absorption edge is the lowest vertical transition that the carriers don't block, whether or not it's allowed, with no excitons or band tails. The band that holds no carriers is taken to shift as its edge does.", "known_error": "The masses missed our check against measured plasma energies: for 10 pairs of host and dopant, HSE06's median error was 32%, and the meta-GGAs' 19 to 34%. In HSE06, Mo in In₂O₃ got no mass, and counts as a miss. P in Ge was within 1%, Sn in In₂O₃ about 10% too light, C in GaAs 45% too heavy, and Nb in SrTiO₃ 65% too light. Two labs' masses for Al in ZnO themselves differ by a factor of 1.8. The rise of the absorption edge, or of the Fermi level over the valence edge, missed our check: for 10 donors in oxides and GaN, HSE06's was always above the measured one, by a median of 0.24 eV, or 82%, and the meta-GGAs' by 0.23 to 0.29 eV. It had the right order in 39 of the 41 pairs of one lab's samples that differ by over 0.05 eV. The gap's narrowing by carriers missed our check: for Si in β-Ga₂O₃ and Zn in GaAs, HSE06 gave only about 12% of that inferred from measurements, and the meta-GGAs about 5%. In our tests on F in ZnO and Al in Si, a cutoff of 620 eV with finer grids moved the meta-GGAs' change of gap, Fermi level and mass by at most 1%. For Al in 54 atoms of Si, a finer k-mesh moved HSE06's by 3%, 1% and under 1%. The array's shape matters. For 147 dopants in two shapes of cell, scaled to one concentration, r²SCAN's change of gap differed by a median of 0.012 eV (28% of it), and for one in ten by over 0.04 eV, or more than its own size. Between two shapes of cell, for 120 donors and acceptors in r²SCAN, the dopant's effect on the Fermi level differed by a median of 0.006 eV (2% of its depth), and for one in ten by over 0.04 eV (9%). Its effect on the mass differed by under 4% of the mass for nine in ten. ", "HSE06, a screened hybrid": {"k_mesh": "2×2×2, shifted off Γ", "spin": "It was run without spin.", "outcome": "Each dopant gives 1 free electron to the host's conduction band, or 6.8×10²⁰ cm⁻³.", "undoped_gap_eV": 1.825, "gap_change_eV": -0.031, "conduction_edge": {"shift_eV": -0.07, "weight_kept_percent": 94, "on_the_dopant_percent": 1.4}, "valence_edge": {"shift_eV": -0.039, "weight_kept_percent": 99, "on_the_dopant_percent": 0.4}, "next_valleys": [{"band": "conduction", "at": "Γ", "from_the_edge_when_undoped_eV": 0.051, "change_eV": -0.042}, {"band": "conduction", "at": "0.94 of the way from Γ to M", "from_the_edge_when_undoped_eV": 0.254, "change_eV": 0.012}], "free_electrons": {"with_the_dopant": {"fermi_level_above_the_conduction_edge_eV": 0.388, "fermi_level_above_the_valence_edge_eV": 2.182, "absorption_edge's_rise_eV": 0.31, "optical_mass_in_electron_masses": 0.328, "unscreened_plasma_energy_eV": 1.7}, "undoped_in_a_uniform_background": {"gap_change_eV": -0.018, "fermi_level_above_the_conduction_edge_eV": 0.395, "absorption_edge's_rise_eV": 0.33, "optical_mass_in_electron_masses": 0.322, "unscreened_plasma_energy_eV": 1.71}, "undoped_with_rigid_bands": {"fermi_level_above_the_conduction_edge_eV": 0.4, "absorption_edge's_rise_eV": 0.353, "optical_mass_in_electron_masses": 0.324, "optical_mass_by_axis": {"across c": 0.306, "along c": 0.367}, "unscreened_plasma_energy_eV": 1.71, "states_at_the_fermi_level_per_eV_cm3": 4.9e+21}}, "band_at_the_fermi_surface": {"slope_over_the_undoped_band's": 0.99, "at_each_pair_of_k_points": [0.94, 0.98, 1.0, 1.01], "with_only_the_seven_nearest_put_down_to_the_array": 0.98, "with_the_array's_own_slowing": 0.94, "weight_kept_percent": 95, "on_the_dopant_percent": 3.8, "mostly_in_its_shell": "p", "on_the_replaced_atom_when_undoped_percent": 1.0}}, "r²SCAN, a meta-GGA": {"k_mesh": "5×5×5, through Γ", "spin": "It was run without spin.", "outcome": "Each dopant gives 1 free electron to the host's conduction band, or 6.8×10²⁰ cm⁻³.", "undoped_gap_eV": 1.448, "gap_change_eV": -0.016, "conduction_edge": {"shift_eV": -0.058, "weight_kept_percent": 96, "on_the_dopant_percent": 1.3}, "valence_edge": {"shift_eV": -0.043, "weight_kept_percent": 99, "on_the_dopant_percent": 0.4}, "next_valleys": [{"band": "conduction", "at": "Γ", "from_the_edge_when_undoped_eV": 0.074, "change_eV": -0.03}, {"band": "conduction", "at": "0.94 of the way from Γ to M", "from_the_edge_when_undoped_eV": 0.304, "change_eV": 0.002}], "free_electrons": {"with_the_dopant": {"fermi_level_above_the_conduction_edge_eV": 0.423, "fermi_level_above_the_valence_edge_eV": 1.856, "absorption_edge's_rise_eV": 0.336, "optical_mass_in_electron_masses": 0.34, "unscreened_plasma_energy_eV": 1.67}, "undoped_in_a_uniform_background": {"gap_change_eV": -0.003, "fermi_level_above_the_conduction_edge_eV": 0.434, "absorption_edge's_rise_eV": 0.36, "optical_mass_in_electron_masses": 0.327, "unscreened_plasma_energy_eV": 1.7}, "undoped_with_rigid_bands": {"fermi_level_above_the_conduction_edge_eV": 0.44, "absorption_edge's_rise_eV": 0.368, "optical_mass_in_electron_masses": 0.328, "optical_mass_by_axis": {"across c": 0.305, "along c": 0.386}, "unscreened_plasma_energy_eV": 1.7, "states_at_the_fermi_level_per_eV_cm3": 5e+21}, "rigid_bands'_change_with_spin_orbit_coupling": {"fermi_level's_depth_eV": -0.001, "optical_mass_percent": 0}}, "band_at_the_fermi_surface": {"slope_over_the_undoped_band's": 0.97, "at_each_pair_of_k_points": [0.93, 0.98, 0.99, 0.95], "with_only_the_seven_nearest_put_down_to_the_array": 0.96, "with_the_array's_own_slowing": 0.96, "weight_kept_percent": 94, "on_the_dopant_percent": 3.8, "mostly_in_its_shell": "p", "on_the_replaced_atom_when_undoped_percent": 0.9}}, "TASK, a meta-GGA made for band gaps": {"k_mesh": "5×5×5, through Γ", "spin": "It was run without spin.", "outcome": "Each dopant gives 1 free electron to the host's conduction band, or 6.8×10²⁰ cm⁻³.", "undoped_gap_eV": 1.996, "gap_change_eV": -0.034, "conduction_edge": {"shift_eV": -0.076, "weight_kept_percent": 97, "on_the_dopant_percent": 1.4}, "valence_edge": {"shift_eV": -0.041, "weight_kept_percent": 99, "on_the_dopant_percent": 0.4}, "next_valleys": [{"band": "conduction", "at": "Γ", "from_the_edge_when_undoped_eV": 0.16, "change_eV": 0.002}, {"band": "conduction", "at": "0.94 of the way from Γ to M", "from_the_edge_when_undoped_eV": 0.352, "change_eV": -0.002}], "free_electrons": {"with_the_dopant": {"fermi_level_above_the_conduction_edge_eV": 0.447, "fermi_level_above_the_valence_edge_eV": 2.409, "optical_mass_in_electron_masses": 0.357, "unscreened_plasma_energy_eV": 1.62}, "undoped_in_a_uniform_background": {"gap_change_eV": -0.017, "fermi_level_above_the_conduction_edge_eV": 0.459, "optical_mass_in_electron_masses": 0.335, "unscreened_plasma_energy_eV": 1.68}, "undoped_with_rigid_bands": {"fermi_level_above_the_conduction_edge_eV": 0.464, "optical_mass_in_electron_masses": 0.336, "optical_mass_by_axis": {"across c": 0.318, "along c": 0.378}, "unscreened_plasma_energy_eV": 1.68, "states_at_the_fermi_level_per_eV_cm3": 4.3e+21}}, "band_at_the_fermi_surface": {"slope_over_the_undoped_band's": 0.94, "at_each_pair_of_k_points": [0.9, 0.97, 0.99, 0.9], "with_only_the_seven_nearest_put_down_to_the_array": 0.94, "with_the_array's_own_slowing": 0.94, "weight_kept_percent": 94, "on_the_dopant_percent": 3.8, "mostly_in_its_shell": "p", "on_the_replaced_atom_when_undoped_percent": 0.7}}, "LAK, a meta-GGA made for gaps and bonding": {"k_mesh": "5×5×5, through Γ", "spin": "It was run without spin.", "outcome": "Each dopant gives 1 free electron to the host's conduction band, or 6.8×10²⁰ cm⁻³.", "undoped_gap_eV": 1.811, "gap_change_eV": -0.024, "conduction_edge": {"shift_eV": -0.065, "weight_kept_percent": 95, "on_the_dopant_percent": 1.5}, "valence_edge": {"shift_eV": -0.041, "weight_kept_percent": 99, "on_the_dopant_percent": 0.4}, "next_valleys": [{"band": "conduction", "at": "Γ", "from_the_edge_when_undoped_eV": 0.143, "change_eV": -0.02}, {"band": "conduction", "at": "0.94 of the way from Γ to M", "from_the_edge_when_undoped_eV": 0.248, "change_eV": 0.007}], "free_electrons": {"with_the_dopant": {"fermi_level_above_the_conduction_edge_eV": 0.375, "fermi_level_above_the_valence_edge_eV": 2.162, "absorption_edge's_rise_eV": 0.21, "optical_mass_in_electron_masses": 0.367, "unscreened_plasma_energy_eV": 1.6}, "undoped_in_a_uniform_background": {"gap_change_eV": -0.003, "fermi_level_above_the_conduction_edge_eV": 0.388, "absorption_edge's_rise_eV": 0.244, "optical_mass_in_electron_masses": 0.353, "unscreened_plasma_energy_eV": 1.64}, "undoped_with_rigid_bands": {"fermi_level_above_the_conduction_edge_eV": 0.391, "absorption_edge's_rise_eV": 0.25, "optical_mass_in_electron_masses": 0.353, "optical_mass_by_axis": {"across c": 0.335, "along c": 0.395}, "unscreened_plasma_energy_eV": 1.64, "states_at_the_fermi_level_per_eV_cm3": 5.3e+21}}, "band_at_the_fermi_surface": {"slope_over_the_undoped_band's": 0.96, "at_each_pair_of_k_points": [0.92, 0.97, 0.98, 0.95], "with_only_the_seven_nearest_put_down_to_the_array": 0.96, "with_the_array's_own_slowing": 0.95, "weight_kept_percent": 93, "on_the_dopant_percent": 4.2, "mostly_in_its_shell": "p", "on_the_replaced_atom_when_undoped_percent": 1.0}}, "agreement": "The methods agree on the number of free carriers. At the undoped lattice the gap narrows in HSE06, r²SCAN, TASK and LAK. Against the rigid bands', the optical mass changes by no more than 8% in HSE06, r²SCAN, TASK and LAK."}, "run_times": ["PBEsol relaxation of a doped cell in VASP, 6 runs (64 atoms): 179 to 444 s each on 8 vCPUs (AMD EPYC, Intel Xeon).", "r²SCAN relaxation of a doped cell in VASP, 2 runs (64 atoms): 1,218 to 3,745 s each on 32 vCPUs (AMD EPYC, Intel Xeon).", "r²SCAN bands of the doped cell in VASP (64 atoms): 1,550 s on 32 vCPUs (Intel Xeon).", "r²SCAN stress of the doped cell in VASP (64 atoms): 2,269 s on 32 vCPUs (AMD EPYC).", "r²SCAN stress of the undoped cell in VASP (64 atoms): 1,414 s on 32 vCPUs (AMD EPYC).", "r²SCAN bands of the undoped cell in VASP (64 atoms): 1,501 s on 32 vCPUs (AMD EPYC).", "r²SCAN bands of the undoped cell with carriers in a uniform background in VASP (64 atoms): 1,294 s on 32 vCPUs (AMD EPYC).", "TASK bands of the doped cell in VASP (64 atoms): 1,361 s on 32 vCPUs (AMD EPYC).", "TASK bands of the undoped cell in VASP (64 atoms): 2,260 s on 32 vCPUs (Intel Xeon).", "TASK bands of the undoped cell with carriers in a uniform background in VASP (64 atoms): 1,505 s on 32 vCPUs (AMD EPYC).", "LAK bands of the doped cell in VASP (64 atoms): 1,203 s on 32 vCPUs (AMD EPYC).", "LAK bands of the undoped cell in VASP (64 atoms): 807 s on 32 vCPUs (AMD EPYC).", "LAK bands of the undoped cell with carriers in a uniform background in VASP (64 atoms): 1,355 s on 32 vCPUs (AMD EPYC).", "HSE06 bands of the doped cell in VASP (64 atoms): 6,777 s on 32 vCPUs (AMD EPYC).", "HSE06 bands of the undoped cell in VASP (64 atoms): 5,995 s on 32 vCPUs (AMD EPYC).", "HSE06 bands of the undoped cell with carriers in a uniform background in VASP (64 atoms): 5,179 s on 32 vCPUs (AMD EPYC)."]}